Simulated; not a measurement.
{"formula": "MgWTe3O12", "space_group": "P2", "property": "effective masses", "method": {"name": "r²SCAN without spin–orbit coupling or phonons, as the bare bands' conductivity masses, averaged over each edge's carriers at 300 K", "program": "The DFT code and BoltzTraP2 26.3.1", "known_error": "We have no test on bands as narrow as its holes', whose masses depend strongly on the functional, and whose real carriers often hop as small polarons, while in our tests the electrons' masses of 12 semiconductors were 8% off HSE06's."}, "notes": ["A carrier's mass is the harmonic mean over directions.", "The distance to the next band is the least at one k-point, among the states within 0.1 eV of the edge.", "Spin–orbit coupling on its heavy atoms can change the masses markedly.", "Coordinates of k are in the reciprocal axes of the conventional cell.", "The remaining notes are on the crystal's structure and ground state.", "The gap in r²SCAN is typically 20 to 30% too narrow, by our tests."], "caution": "The crystal's structure or ground state is in some doubt; see the notes after the results.", "values": {"electron_mass_mₑ": 0.95, "electron_masses_by_direction_mₑ": {"along b": 0.81, "at 2° from the normal to the ab plane": 0.82, "at 2° from a": 1.4}, "electron_density_of_states_mass_mₑ": 0.95, "effective_density_of_conduction_states_at_300_K_per_cm3": 2.3e+19, "conduction_bottom_at": "Γ", "distance_to_the_next_conduction_band_eV": 0.8, "hole_mass_mₑ": 4.3, "hole_masses_by_direction_mₑ": {"at 7° from the normal to the ab plane": 2.8, "along b": 5.5, "at 7° from a": 6.6}, "hole_density_of_states_mass_mₑ": 5.8, "effective_density_of_valence_states_at_300_K_per_cm3": 3.5e+20, "valence_top_at": "near k = (0.14, 0.5, 0.23)", "distance_to_the_next_valence_band_eV": 1.14}, "structure": {"cell": {"a": 5.155, "b": 8.634, "c": 5.193, "beta": 92.36}, "sites": [["Mg", "1a", 0, -0.0049, 0], ["W", "1c", 0.5, 0.6981, 0], ["Te", "1a", 0, 0.3967, 0], ["Te", "1b", 0, 0.2139, 0.5], ["Te", "1d", 0.5, 0.8968, 0.5], ["O", "2e", 0.1889, 0.3797, 0.6889], ["O", "2e", 0.1889, 0.0603, 0.6823], ["O", "2e", 0.2059, 0.2313, 0.1878], ["O", "2e", 0.2538, 0.5462, 0.1042], ["O", "2e", 0.2803, 0.8558, 0.1512], ["O", "2e", 0.3141, 0.731, 0.6826]], "relaxed_in": "r²SCAN", "starting_structure": "a calculated one from the Materials Project"}, "ground_state": {"method": "r²SCAN", "program": "dft", "energy_above_hull_meV_per_atom": 123, "magnetic_order": "none"}, "notes_on_the_results": {"notes": ["The remaining notes are on the crystal's structure and ground state.", "Another structure of this formula, one from the Materials Project in space group P2 too but with its atoms arranged differently, lies 11 meV per atom below the crystal."]}, "run_times": {"this_property": ["r²SCAN single point with band energies, 5 runs (17 atoms, 48 k-points): from 13 s (bands at 73 k-points) to 46 s (bands at 320 k-points) on 16 vCPUs (AMD EPYC), summing to 2.3 min.", "r²SCAN single point with band energies (17 atoms, 48 k-points, bands at 1 k-point): 15 s on 4 vCPUs (AMD EPYC).", "BoltzTraP2, band interpolation and Boltzmann transport (17 atoms, 2 bands, 539 irreducible k-points): 6 s on 4 vCPUs (AMD EPYC).", "Together these used 39 vCPU-minutes."]}}